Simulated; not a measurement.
{"conductor": "Cu (fcc)", "boundary": "Σ3 (111)[1-10] symmetric tilt boundary (the coherent twin)", "disorientation_deg": 60.0, "guest": "Ti", "series": ["The resistance that guests add to the Σ3 (111)[1-10] symmetric tilt boundary of Cu (fcc)", "The resistance that Ti adds to conductors' grain boundaries"], "method": "Landauer transmission at zero bias between two semi-infinite perfect crystals, from plane-wave PAW DFT in our DFT code, in r²SCAN, PBEsol and LAK (the meta-GGA of Lebeda, Aschebrock and Kümmel), all on one structure. The junction's potential comes from a slab of 69 atoms, with about 15 Å or more of each crystal, k-points that span 38 Å or more, a Gaussian smearing of 0.1 eV and no search for lower electronic states. Each crystal's potential comes from a bulk run of its own. The plane waves fade out smoothly around 450 eV in r²SCAN, 360 eV in PBEsol and 570 eV in LAK. The conductance per area, G, is averaged over the electrons' energies at 300 K, with the atoms at rest, and is summed over 740 inequivalent k-points in r²SCAN, which the program refined. With G₁ and G₂ the perfect crystals' ballistic conductances, the specific resistance is 1/G − (1/G₁ + 1/G₂)/2, a formula that takes the arriving electrons' directions to be randomised. 1 fΩ m² is 10⁻¹⁵ Ω m². Those sizes and methods are of the cell with 6.02 guests per nm². The clean boundary has the same cutoffs, in its own repeat.", "structure_found_by": "The clean boundary is flat, ordered and at 0 K. 3,379 trials on interatomic potentials, ranked by the learned potential PET-MAD, proposed its forms. r²SCAN relaxed the best in a periodic bicrystal, whose boundaries are about 12 Å apart, and this is the lowest that ended soundly, or the simplest that ties with it. It was then set between two perfect crystals at r²SCAN's lattice, which were held at the offset of that bicrystal's grains, and r²SCAN relaxed the 19 Å between them again, in a slab with about 7 Å or more of each. At 1.51 guests per nm², a learned potential proposed the guest's sites, r²SCAN relaxed 2 of them, and the lowest sound one was taken. Each denser cell starts from that site in a smaller repeat, with no new search, so it needn't be the lowest form at its coverage, and whether it would form wasn't calculated. Every cell was relaxed as a bicrystal with guests at one of its two boundaries, whose grains could part and slide, and then between perfect crystals as the clean one was. The guests are an ordered array, and not a random one. The dilute guest had no moment over 0.1 μB, so no cell has spin.", "tests": "On 15 ordered grain boundaries in 11 conductors, 25 Å of each crystal in the slab changed the resistance by at most 0.5%. Relaxing a region about 10 Å thicker around each of those boundaries changed its resistance by at most 2%. As a second code, SIESTA with TBtrans repeated 200 of our smaller ordered boundaries in PBEsol, on the same structures and by the same formula. Of those, 95 had a guest, and 183 were drawn at random. It gave no result on 2 more. Our DFT code's whole resistance differed from SIESTA's by a median 1.3%, and by at most 20%. In seven null tests, in which the guest was the host's own atom in a shaken supercell, the resistance came within 1.5% of the clean boundary's, and our margin for a real change is twice that. Without the refined run, what the guests add in the main method moved by a median 0.2% of the clean boundary's resistance, and by at most 3%, in 51 cells of 19 cases. A null test at copper's coherent twin was then 3.6% off, so without that run the margin is 7% at a boundary that reflects under a tenth.", "lab_check": "We found no usable measurement of what a known amount of an impurity adds to a boundary's resistance. On elemental metals' clean boundaries this method missed its lab check, as in earlier studies, since real polycrystals resisted up to several times as much.", "the_dilute_site": {"about": "In r²SCAN, PBEsol and RPBE, on r²SCAN's structures, scaled to each method's lattice, at a fixed length and at 0 K. A negative energy favours the boundary over the guest's lowest site in the bulk. In 20 tests, twice the area moved such an energy by about 0.04 eV on average (3 to 6% of the mean size), and by 0.2 eV at most. The lab check above isn't of these energies.", "sort": "in place of Cu", "distance_from_the_boundary's_plane_A": 2.05, "segregation_energy_eV": {"r²SCAN": 0.01, "PBEsol": 0.02, "RPBE": 0.01}}, "by_coverage": [{"guests_per_nm2": 1.51, "guests'_spacing_along_their_rows_and_between_those_A": [8.8, 7.6], "doubts": ["Some of these results are doubtful; see the notes after them."], "results": {"r²SCAN": {"specific_resistance_fOhm_m2": 0.276, "conductance_per_fOhm_m2": 0.8532, "perfect_crystal's_ballistic_conductance_per_fOhm_m2": 1.12, "percent_of_channels_reflected": 23.6, "program's_estimate_of_the_k_sum's_error_in_the_conductance_percent": 0.7}, "PBEsol": {"specific_resistance_fOhm_m2": 0.28, "conductance_per_fOhm_m2": 0.8498, "perfect_crystal's_ballistic_conductance_per_fOhm_m2": 1.12, "percent_of_channels_reflected": 23.8, "program's_estimate_of_the_k_sum's_error_in_the_conductance_percent": 0.5}, "LAK": {"specific_resistance_fOhm_m2": 0.274, "conductance_per_fOhm_m2": 0.8551, "perfect_crystal's_ballistic_conductance_per_fOhm_m2": 1.12, "percent_of_channels_reflected": 23.4, "program's_estimate_of_the_k_sum's_error_in_the_conductance_percent": 0.6}}, "clean_boundary's_specific_resistance_fOhm_m2": {"r²SCAN": 0.0251, "PBEsol": 0.0267, "LAK": 0.0257}, "added_resistance_fOhm_m2": {"r²SCAN": 0.251, "PBEsol": 0.254, "LAK": 0.248}, "added_as_percent_of_the_clean": {"r²SCAN": 1001, "PBEsol": 952, "LAK": 966}, "agreement": "All 3 methods with a value have it raise the resistance, by 952% to 1001%.", "in_r²SCAN": {"guest's_neighbours_within_1.25_times_its_shortest_bonds_A": {"Cu": [2.56, 2.56, 2.56, 2.56, 2.56, 2.56, 2.57, 2.57, 2.57, 2.58, 2.58, 2.58]}, "widening_over_the_clean_boundary_A": 0.03, "grains'_slide_from_the_start_A": 0.0, "largest_change_in_a_distance_under_3.5_A_from_the_start_A": 0.01, "guest's_Bader_charge_e": 1.39}, "notes_on_the_results": {"doubts": ["In r²SCAN and PBEsol and LAK this cell or the clean one lacks the second, refined self-consistent run, so their difference is less sure."]}}, {"guests_per_nm2": 3.01, "guests'_spacing_along_their_rows_and_between_those_A": [5.1, 6.6], "doubts": ["Some of these results are doubtful; see the notes after them."], "results": {"r²SCAN": {"specific_resistance_fOhm_m2": 0.521, "conductance_per_fOhm_m2": 0.7056, "perfect_crystal's_ballistic_conductance_per_fOhm_m2": 1.12, "percent_of_channels_reflected": 36.8, "program's_estimate_of_the_k_sum's_error_in_the_conductance_percent": 0.6}, "PBEsol": {"specific_resistance_fOhm_m2": 0.529, "conductance_per_fOhm_m2": 0.7015, "perfect_crystal's_ballistic_conductance_per_fOhm_m2": 1.12, "percent_of_channels_reflected": 37.1, "program's_estimate_of_the_k_sum's_error_in_the_conductance_percent": 0.6}, "LAK": {"specific_resistance_fOhm_m2": 0.521, "conductance_per_fOhm_m2": 0.7054, "perfect_crystal's_ballistic_conductance_per_fOhm_m2": 1.12, "percent_of_channels_reflected": 36.8, "program's_estimate_of_the_k_sum's_error_in_the_conductance_percent": 0.6}}, "clean_boundary's_specific_resistance_fOhm_m2": {"r²SCAN": 0.0251, "PBEsol": 0.0267, "LAK": 0.0257}, "added_resistance_fOhm_m2": {"r²SCAN": 0.496, "PBEsol": 0.502, "LAK": 0.496}, "added_as_percent_of_the_clean": {"r²SCAN": 1975, "PBEsol": 1884, "LAK": 1931}, "agreement": "All 3 methods with a value have it raise the resistance, by 1884% to 1975%.", "in_r²SCAN": {"guest's_neighbours_within_1.25_times_its_shortest_bonds_A": {"Cu": [2.53, 2.53, 2.54, 2.54, 2.56, 2.56, 2.58, 2.58, 2.58, 2.59, 2.59, 2.59]}, "widening_over_the_clean_boundary_A": 0.09, "grains'_slide_from_the_start_A": 0.01, "largest_change_in_a_distance_under_3.5_A_from_the_start_A": 0.09, "guest's_Bader_charge_e": 1.37}, "notes_on_the_results": {"doubts": ["In r²SCAN and PBEsol and LAK this cell or the clean one lacks the second, refined self-consistent run, so their difference is less sure."]}}, {"guests_per_nm2": 6.02, "guests'_spacing_along_their_rows_and_between_those_A": [4.4, 3.8], "doubts": ["Some of these results are doubtful; see the notes after them."], "results": {"r²SCAN": {"specific_resistance_fOhm_m2": 0.826, "conductance_per_fOhm_m2": 0.5808, "perfect_crystal's_ballistic_conductance_per_fOhm_m2": 1.12, "percent_of_channels_reflected": 48.0, "program's_estimate_of_the_k_sum's_error_in_the_conductance_percent": 0.6}, "PBEsol": {"specific_resistance_fOhm_m2": 0.819, "conductance_per_fOhm_m2": 0.5829, "perfect_crystal's_ballistic_conductance_per_fOhm_m2": 1.11, "percent_of_channels_reflected": 47.7, "program's_estimate_of_the_k_sum's_error_in_the_conductance_percent": 0.6}, "LAK": {"specific_resistance_fOhm_m2": 0.859, "conductance_per_fOhm_m2": 0.5701, "perfect_crystal's_ballistic_conductance_per_fOhm_m2": 1.12, "percent_of_channels_reflected": 48.9, "program's_estimate_of_the_k_sum's_error_in_the_conductance_percent": 0.7}}, "clean_boundary's_specific_resistance_fOhm_m2": {"r²SCAN": 0.0251, "PBEsol": 0.0267, "LAK": 0.0257}, "added_resistance_fOhm_m2": {"r²SCAN": 0.801, "PBEsol": 0.792, "LAK": 0.833}, "added_as_percent_of_the_clean": {"r²SCAN": 3187, "PBEsol": 2971, "LAK": 3244}, "agreement": "All 3 methods with a value have it raise the resistance, by 2971% to 3244%.", "in_r²SCAN": {"guest's_neighbours_within_1.25_times_its_shortest_bonds_A": {"Cu": [2.53, 2.53, 2.53, 2.53, 2.53, 2.53, 2.59, 2.59, 2.59, 2.6, 2.6, 2.6]}, "widening_over_the_clean_boundary_A": 0.14, "grains'_slide_from_the_start_A": 0.01, "largest_change_in_a_distance_under_3.5_A_from_the_start_A": 0.08, "guest's_Bader_charge_e": 1.37}, "notes_on_the_results": {"doubts": ["In r²SCAN and PBEsol and LAK this cell or the clean one lacks the second, refined self-consistent run, so their difference is less sure."]}}], "the_boundary": {"about": "In r²SCAN, for the clean boundary in the periodic bicrystal. A bond joins atoms within 3.05 Å. An atom is disturbed if its neighbours lie, as a root mean square, over a tenth of the shortest bond from their places in either grain. So small an energy is sensitive to the k-points. ", "lattice_constants_A": [3.576, 3.576, 3.576], "energy_J_m2": 0.024, "excess_volume_A3_per_A2": 0.0, "repeat's_area_A2": 5.5, "the_boundary's_plane_is": "a mirror", "disturbed_atoms_per_nm2": 18.1, "net_bonds_missing_per_nm2": 0.0, "shortest_distances_A": {"bicrystal": {"Cu–Cu": 2.53}, "bulk": {"Cu–Cu": 2.53}}}, "structure_at_6.02_guests_per_nm2": {"guest's_place_among_the_atoms_between_counted_from_0": 11, "repeat_in_the_plane_A": [[3.7926, 2.1896, 0.0], [-3.7926, 2.1896, 0.0]], "lower_crystal": {"fills_the_heights_below_A": 3.076, "vectors_A": [[1.2642, -2.1896, 0.0], [2.5284, 0.0, 0.0], [1.2642, -0.7299, 2.0644]], "atoms_A": [["Cu", -0.008, 2.196, 6.173]]}, "atoms_between_A": [["Cu", -1.273, 2.925, 4.093], ["Cu", 1.256, 2.925, 4.116], ["Cu", -0.009, 0.736, 4.116], ["Cu", -0.016, 2.2, 6.17], ["Cu", 2.52, 2.187, 6.17], ["Cu", -2.529, 2.2, 6.17], ["Cu", 0.008, 3.665, 8.243], ["Cu", -1.273, 1.446, 8.243], ["Cu", 1.239, 1.475, 8.243], ["Cu", 1.255, 2.926, 10.367], ["Cu", -0.009, 0.736, 10.367], ["Ti", -1.273, 2.926, 10.384], ["Cu", 0.015, 2.181, 12.508], ["Cu", -2.562, 2.181, 12.508], ["Cu", 2.519, 2.223, 12.508], ["Cu", -1.273, 2.925, 14.551], ["Cu", 1.255, 2.925, 14.599], ["Cu", -0.009, 0.736, 14.599], ["Cu", -0.013, 3.653, 16.646], ["Cu", 1.258, 1.463, 16.646], ["Cu", -1.274, 1.47, 16.646], ["Cu", -0.007, 2.194, 18.709], ["Cu", -2.54, 2.194, 18.709], ["Cu", 2.519, 2.198, 18.709], ["Cu", -1.274, 2.925, 20.768], ["Cu", -0.01, 0.736, 20.772], ["Cu", 1.254, 2.925, 20.772]], "upper_crystal": {"fills_the_heights_above_A": 21.802, "vectors_A": [[-1.2642, 2.1896, 0.0], [-2.5284, 0.0, 0.0], [-1.2642, 0.7299, 2.0644]], "atoms_A": [["Cu", -0.01, 2.195, 18.705]]}}, "notes_on_the_results": {"doubts": ["In r²SCAN the guest hardly binds to this boundary, if at all, so it wouldn't gather there. Its site lies 2.0 Å from the plane."]}, "run_times": ["r²SCAN relaxation between two leads, in our DFT code, 2 runs (15 to 45 atoms): 8 to 237 s each on 16 vCPUs (AMD EPYC, Intel Xeon).", "r²SCAN relaxation of a bicrystal and its third vector, in our DFT code (144 atoms): 165 s on 32 vCPUs (AMD EPYC).", "r²SCAN relaxation of a bicrystal and its third vector, in our DFT code (144 atoms): 11 s on one H200.", "r²SCAN relaxation between two leads, in our DFT code, 2 runs (90 to 180 atoms): 119 to 375 s each on 32 vCPUs (AMD EPYC).", "r²SCAN transmission in our DFT code (276 atoms): 234 s on one H100.", "PBEsol transmission in our DFT code (276 atoms): 216 s on one H100.", "LAK transmission in our DFT code (276 atoms): 384 s on one H100.", "r²SCAN transmission in our DFT code, 2 runs (23 to 69 atoms): 49 to 904 s each on 16 vCPUs (AMD EPYC, Intel Xeon 6975P-C).", "PBEsol transmission in our DFT code, 2 runs (23 to 69 atoms): 35 to 810 s each on 16 vCPUs (Intel Xeon, Intel Xeon 6975P-C).", "LAK transmission in our DFT code, 2 runs (23 to 69 atoms): 79 to 1,093 s each on 16 vCPUs (Intel Xeon, Intel Xeon 6975P-C).", "r²SCAN relaxation of a bicrystal and its third vector, in our DFT code, 4 runs (36 to 72 atoms): 10 to 137 s each on 16 vCPUs (AMD EPYC, Intel Xeon).", "r²SCAN transmission in our DFT code (138 atoms): 1,865 s on 32 vCPUs (Intel Xeon).", "PBEsol transmission in our DFT code (138 atoms): 598 s on 32 vCPUs (AMD EPYC).", "LAK transmission in our DFT code (138 atoms): 1,104 s on 32 vCPUs (AMD EPYC)."]}